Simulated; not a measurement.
{"material": "amorphous Si₀.₆Sr₀.₄O₀.₉₇N₀.₄₂ on 4H-SiC", "family": "amorphous insulators on GaN and silicon carbide", "design": {"channel": "4H-SiC", "host": "Si", "guest": "Sr", "share": 0.4, "nitrogen": 0.3}, "what": "one cell of amorphous Si₀.₆Sr₀.₄O₀.₉₇N₀.₄₂", "formula": "Sr19N20O47Si29", "method": "Quenched from the melt with the learned potential PET-MAD, which also gave the vibrations, and relaxed with its cell in r²SCAN (our DFT code). The gap with vibrations is from one snapshot, so its difference from the gap at rest is noisy. A gap is at Γ. It passes over one filled level for every 20 anions, and up to as many empty ones that are spread over fewer than ten atoms. The optical permittivity is from r²SCAN in VASP.", "check_against_measurements": {"summary": "Barriers for holes were compared with 18 photoemission values from three groups, mostly of simple oxides on GaN. A change of insulator within one group's values was 0.63 eV off, against 1.03 eV for predicting no change, but among the metal oxides alone it was hardly better than predicting no change. Barriers for electrons failed the same check (1.6 eV off, no better than no change), and oxynitrides, the interface's own dipole and the other properties are unchecked.", "properties": {"barrier for holes": {"bar": "missed, with an error in a change of 0.63 eV, where 0.5 was allowed and predicting no change gives 1.03", "least_change_taken_as_resolved": "0.65 eV"}}, "failed": {"barrier for electrons": "an error in a change of 1.63 eV, against a bar of 0.50 and 1.60 for predicting no change"}}, "known_limit": "Against 12 measured cases on GaN and SiC, ten of this method's conduction edges were within about 0.8 eV, as often high as low. MgO's was about 3 eV too low, and that of an oxide of Al and Ti 1.5 eV too high. So a change in the barrier for electrons between insulators was no better than predicting none.", "caveats": ["By our own rule, a cell is partly crystallised if its cations' strongest Bragg peak is over half a perfect crystal's. Glassy ones have 0.15 to 0.4 of it, and some lie between.", "The hybrid's gaps of these glasses can miss those of real films by about 2 eV either way. Silica's is 9.9 eV against a measured 8.9 (Afanas'ev and Stesmans, 2000), and MgO's barriers on GaN are 2.3 eV for holes and 0.1 for electrons, against a measured 1.2 and 2.8 (Supardan and colleagues, 2019)."], "quench_ps": 13.8, "partly_crystallised": false, "density_g_cm3": 3.321, "optical_permittivity_zz": 2.863, "gap_ev": {"r2scan": 3.629, "hse06": 4.518, "dielectric_dependent_pbe0": 6.104, "dielectric_dependent_pbe0_with_vibrations": 5.231}, "cations": {"Si": {"anions_around": 3.966, "median_bond_angstrom": 1.672}, "Sr": {"anions_around": 6.053, "median_bond_angstrom": 2.594}}, "largest_force_left_ev_angstrom": 0.027, "structure_from_learned_potential": {"lattice_angstrom": [[12.089, 0.0, 0.0], [0.0, 12.089, 0.0], [0.0, 0.0, 12.089]], "sites_fractional": [["Si", 0.9095, 0.4029, 0.66], ["O", 0.9453, 0.2838, 0.2479], ["O", 0.39, 0.4782, 0.5637], ["O", 0.3117, 0.8274, 0.0176], ["N", 0.5113, 0.7353, 0.7414], ["O", 0.1044, 0.9414, 0.7399], ["Si", 0.328, 0.4406, 0.4497], ["Si", 0.3532, 0.1308, 0.04], ["N", 0.2375, 0.7346, 0.303], ["Sr", 0.4196, 0.3642, 0.8859], ["N", 0.6342, 0.3898, 0.8827], ["O", 0.5367, 0.1223, 0.4434], ["Sr", 0.3392, 0.3412, 0.1915], ["Sr", 0.9909, 0.7392, 0.1241], ["Sr", 0.2096, 0.9903, 0.5716], ["O", 0.8503, 0.6912, 0.7087], ["O", 0.6643, 0.0863, 0.8522], ["Sr", 0.5052, 0.8401, 0.9577], ["O", 0.5592, 0.9303, 0.6194], ["O", 0.3456, 0.8649, 0.6743], ["Si", 0.1625, 0.8429, 0.2798], ["Si", 0.6444, 0.728, 0.229], ["N", 0.5845, 0.1973, 0.2367], ["O", 0.3056, 0.6573, 0.6699], ["Si", 0.8954, 0.7981, 0.6304], ["Si", 0.2235, 0.9191, 0.0572], ["O", 0.1587, 0.3101, 0.308], ["N", 0.472, 0.984, 0.8204], ["O", 0.8891, 0.912, 0.7053], ["N", 0.8211, 0.4154, 0.7657], ["O", 0.4528, 0.7448, 0.5194], ["N", 0.2673, 0.5257, 0.2011], ["Sr", 0.882, 0.4866, 0.2164], ["O", 0.0783, 0.2265, 0.4957], ["Si", 0.531, 0.1038, 0.8628], ["Sr", 0.1979, 0.7919, 0.8308], ["O", 0.5238, 0.3355, 0.0743], ["N", 0.0966, 0.3832, 0.1082], ["O", 0.6457, 0.5639, 0.7549], ["Si", 0.1897, 0.2341, 0.4171], ["Si", 0.0538, 0.5621, 0.936], ["O", 0.483, 0.2081, 0.794], ["Sr", 0.4613, 0.2371, 0.5887], ["N", 0.2359, 0.4355, 0.7201], ["N", 0.9385, 0.5145, 0.01], ["N", 0.7741, 0.7089, 0.1648], ["Si", 0.6325, 0.1631, 0.3624], ["Si", 0.7431, 0.8261, 0.0845], ["O", 0.0224, 0.7449, 0.6327], ["O", 0.7229, 0.8092, 0.9531], ["Si", 0.2198, 0.0835, 0.2405], ["Si", 0.4108, 0.7468, 0.6442], ["Si", 0.1019, 0.4252, 0.7413], ["Sr", 0.3792, 0.6643, 0.1229], ["O", 0.8235, 0.8106, 0.5232], ["Si", 0.0036, 0.3852, 0.9942], ["N", 0.4933, 0.1166, 0.0136], ["O", 0.651, 0.7842, 0.3518], ["Si", 0.447, 0.9678, 0.6848], ["Si", 0.5273, 0.6155, 0.8059], ["Si", 0.0687, 0.2024, 0.63], ["O", 0.6139, 0.8386, 0.1414], ["Si", 0.9881, 0.003, 0.7385], ["O", 0.6398, 0.3758, 0.636], ["O", 0.4345, 0.5214, 0.7677], ["O", 0.3028, 0.2454, 0.995], ["O", 0.2783, 0.3133, 0.4814], ["N", 0.2216, 0.1052, 0.3765], ["O", 0.9574, 0.0681, 0.8499], ["N", 0.8515, 0.3693, 0.5387], ["N", 0.0196, 0.3106, 0.7006], ["O", 0.5545, 0.6318, 0.2194], ["N", 0.0834, 0.4305, 0.8825], ["O", 0.0332, 0.8597, 0.2949], ["O", 0.6919, 0.2328, 0.0362], ["Sr", 0.6851, 0.9062, 0.769], ["Si", 0.575, 0.1991, 0.1028], ["N", 0.0078, 0.512, 0.6702], ["Sr", 0.8085, 0.2223, 0.8529], ["Sr", 0.7476, 0.5929, 0.9544], ["Sr", 0.6445, 0.6775, 0.536], ["O", 0.3313, 0.1324, 0.1759], ["O", 0.2647, 0.0364, 0.9962], ["Sr", 0.146, 0.1965, 0.8758], ["Sr", 0.5934, 0.4377, 0.2798], ["O", 0.9614, 0.2594, 0.9828], ["O", 0.1815, 0.1602, 0.6813], ["O", 0.1125, 0.152, 0.175], ["O", 0.9811, 0.0941, 0.6317], ["O", 0.3857, 0.057, 0.6074], ["O", 0.7119, 0.4476, 0.0987], ["O", 0.682, 0.4991, 0.4519], ["O", 0.6801, 0.2854, 0.4257], ["Si", 0.197, 0.5958, 0.3066], ["Si", 0.1419, 0.5245, 0.1358], ["O", 0.4179, 0.4143, 0.3577], ["N", 0.2194, 0.9465, 0.2004], ["Sr", 0.8243, 0.8923, 0.3369], ["N", 0.0658, 0.5791, 0.2472], ["Si", 0.979, 0.6391, 0.7112], ["O", 0.8332, 0.9196, 0.1175], ["Si", 0.0705, 0.2837, 0.2065], ["Si", 0.6853, 0.4308, 0.759], ["Sr", 0.8841, 0.2074, 0.4214], ["Si", 0.33, 0.5225, 0.678], ["N", 0.1469, 0.6138, 0.0232], ["O", 0.031, 0.6575, 0.8367], ["O", 0.7398, 0.0788, 0.3649], ["O", 0.2317, 0.531, 0.4228], ["Si", 0.7155, 0.3867, 0.5165], ["Sr", 0.9596, 0.0536, 0.0531], ["O", 0.5262, 0.6282, 0.9393], ["Sr", 0.5085, 0.9259, 0.4291], ["Si", 0.65, 0.3645, 0.0158], ["O", 0.0992, 0.8939, 0.0159]]}, "structure_after_r2scan": {"lattice_angstrom": [[12.35, 0.578, -0.057], [0.578, 12.128, 0.096], [-0.057, 0.096, 11.75]], "sites_fractional": [["Si", 0.9083, 0.4052, 0.6514], ["O", 0.9663, 0.2803, 0.2509], ["O", 0.3738, 0.4862, 0.562], ["O", 0.3063, 0.7954, 0.0278], ["N", 0.4998, 0.7182, 0.7234], ["O", 0.1073, 0.9382, 0.7387], ["Si", 0.3167, 0.4409, 0.4489], ["Si", 0.379, 0.1154, 0.0397], ["N", 0.1817, 0.7345, 0.3055], ["Sr", 0.4057, 0.3537, 0.8776], ["N", 0.6337, 0.38, 0.8762], ["O", 0.595, 0.1159, 0.4615], ["Sr", 0.331, 0.3455, 0.1772], ["Sr", 0.9685, 0.7388, 0.1436], ["Sr", 0.2273, 0.9932, 0.5805], ["O", 0.8377, 0.7282, 0.649], ["O", 0.6833, 0.0883, 0.8505], ["Sr", 0.493, 0.8192, 0.9453], ["O", 0.5722, 0.9017, 0.6147], ["O", 0.3554, 0.8799, 0.6961], ["Si", 0.1437, 0.8604, 0.2686], ["Si", 0.6424, 0.7405, 0.2427], ["N", 0.5768, 0.1948, 0.2442], ["O", 0.2922, 0.6754, 0.6691], ["Si", 0.9292, 0.8212, 0.6132], ["Si", 0.2446, 0.9134, 0.0584], ["O", 0.174, 0.3053, 0.3099], ["N", 0.5063, 0.9811, 0.8189], ["O", 0.8966, 0.9298, 0.6933], ["N", 0.8206, 0.402, 0.7594], ["O", 0.4148, 0.774, 0.5071], ["N", 0.245, 0.5399, 0.1883], ["Sr", 0.8668, 0.4775, 0.2354], ["O", 0.1056, 0.2101, 0.4997], ["Si", 0.5522, 0.1006, 0.8623], ["Sr", 0.1681, 0.7661, 0.8471], ["O", 0.5175, 0.3336, 0.0687], ["N", 0.1107, 0.3767, 0.1026], ["O", 0.6395, 0.5512, 0.7387], ["Si", 0.2125, 0.2276, 0.4218], ["Si", 0.9959, 0.5542, 0.9391], ["O", 0.4934, 0.2044, 0.7893], ["Sr", 0.4847, 0.2317, 0.5869], ["N", 0.2193, 0.4678, 0.7265], ["N", 0.9159, 0.4826, 0.0273], ["N", 0.7658, 0.7083, 0.1744], ["Si", 0.6576, 0.1699, 0.3584], ["Si", 0.7293, 0.823, 0.0834], ["O", 0.0258, 0.7397, 0.6825], ["O", 0.7068, 0.7971, 0.9512], ["Si", 0.2459, 0.077, 0.2432], ["Si", 0.3929, 0.7569, 0.6405], ["Si", 0.0915, 0.4388, 0.7376], ["Sr", 0.3648, 0.6894, 0.202], ["O", 0.9371, 0.8533, 0.4853], ["Si", 0.0082, 0.3703, 0.9957], ["N", 0.5149, 0.1142, 0.0139], ["O", 0.6523, 0.8036, 0.3641], ["Si", 0.4674, 0.9589, 0.6854], ["Si", 0.5214, 0.6015, 0.7958], ["Si", 0.0841, 0.2046, 0.6394], ["O", 0.6041, 0.8456, 0.144], ["Si", 0.9914, 0.0086, 0.7388], ["O", 0.6466, 0.3636, 0.6265], ["O", 0.4237, 0.5194, 0.7673], ["O", 0.3084, 0.2224, 0.9872], ["O", 0.2898, 0.3106, 0.4871], ["N", 0.2585, 0.099, 0.382], ["O", 0.9569, 0.06, 0.8587], ["N", 0.8537, 0.3746, 0.5249], ["N", 0.0317, 0.3245, 0.6853], ["O", 0.5545, 0.6512, 0.2472], ["N", 0.0564, 0.436, 0.8775], ["O", 0.022, 0.9127, 0.2488], ["O", 0.6954, 0.2325, 0.0474], ["Sr", 0.7078, 0.9058, 0.7723], ["Si", 0.5803, 0.198, 0.106], ["N", 0.9838, 0.5223, 0.6629], ["Sr", 0.8155, 0.2199, 0.866], ["Sr", 0.7343, 0.5838, 0.9566], ["Sr", 0.619, 0.6888, 0.5423], ["O", 0.3539, 0.1171, 0.1781], ["O", 0.3194, 0.0056, 0.9999], ["Sr", 0.1522, 0.1327, 0.9015], ["Sr", 0.5799, 0.4457, 0.2806], ["O", 0.983, 0.2427, 0.9889], ["O", 0.1907, 0.1531, 0.7035], ["O", 0.1379, 0.1488, 0.176], ["O", 0.9914, 0.1106, 0.639], ["O", 0.4099, 0.0529, 0.5982], ["O", 0.6888, 0.447, 0.1025], ["O", 0.6705, 0.5061, 0.4498], ["O", 0.6896, 0.2957, 0.4098], ["Si", 0.1651, 0.5929, 0.3026], ["Si", 0.1209, 0.525, 0.1255], ["O", 0.4027, 0.4235, 0.3492], ["N", 0.2398, 0.9377, 0.2076], ["Sr", 0.8166, 0.9066, 0.3318], ["N", 0.0427, 0.5666, 0.2455], ["Si", 0.9396, 0.6447, 0.7111], ["O", 0.8189, 0.9107, 0.1053], ["Si", 0.0875, 0.2808, 0.2065], ["Si", 0.6865, 0.4187, 0.7515], ["Sr", 0.9084, 0.2008, 0.4289], ["Si", 0.3162, 0.5377, 0.6787], ["N", 0.0884, 0.6194, 0.0119], ["O", 0.9232, 0.6436, 0.8502], ["O", 0.7757, 0.1007, 0.3378], ["O", 0.2105, 0.5271, 0.4205], ["Si", 0.7182, 0.3898, 0.5075], ["Sr", 0.954, 0.0481, 0.0804], ["O", 0.5327, 0.6167, 0.9306], ["Sr", 0.4988, 0.9574, 0.4261], ["Si", 0.6404, 0.3633, 0.0152], ["O", 0.1243, 0.9331, 0.0048]]}, "run_times": ["r²SCAN and HSE06 on the channel's crystal in our DFT code (8 atoms): 8 s on 16 vCPUs (Intel Xeon).", "melt, quench and vibrations of the glass with PET-MAD, 6 runs (115 atoms): 3,086 to 3,284 s each on 4 vCPUs (AMD EPYC).", "r²SCAN relaxation of the glass in our DFT code, 6 runs (115 atoms): 226 to 850 s each on 16 vCPUs (AMD EPYC, Intel Xeon).", "levels of the glass in our DFT code, once with HSE06 and twice with dielectric-dependent PBE0, 6 runs (115 atoms): 249 to 459 s each on 16 vCPUs (AMD EPYC, Intel Xeon).", "melt and quench of the insulator on the channel with PET-MAD, 10 runs (286 atoms): 946 to 1,832 s each on 16 vCPUs (AMD EPYC, Intel Xeon).", "r²SCAN relaxation of the stack in our DFT code, 10 runs (382 atoms): 162 to 600 s each on 16 vCPUs (AMD EPYC, Intel Xeon)."]}